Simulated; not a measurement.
{"formula": "Sc2S3", "space_group": "P-1", "property": "point defect", "of": {"defect": "Zr on Sc's site", "site": ["Sc", "2i", 0.3329, 0.8409, 0.4778]}, "method": {"name": "HSE06 supercell at one k-point, with the atoms held where r²SCAN left them after a search in PBEsol, and corrected for its size", "program": "VASP 6.6.1, with our DFT code for the band gap and the permittivities, and pydefect 0.10.1 for the correction"}, "notes": ["Only the nearest neighbours are listed, so longer bonds may be left out.", "The remaining notes are on the crystal's structure and ground state.", "The gap in r²SCAN is typically 20 to 30% too narrow, by our tests."], "caution": "Some of these results are doubtful; see the notes after them.", "values": {"host_band_gap_eV": 2.23, "stable_charges": [1, 0], "further_charges_may_be_stable": true, "transition_levels": [{"charges": "+1/0", "above_valence_band_eV": 2.01, "below_conduction_band_eV": 0.22}]}, "structure": {"cell": {"a": 6.41, "b": 6.409, "c": 12.266, "alpha": 79.98, "beta": 85.02, "gamma": 60.04}, "sites": [["Sc", "1a", 0, 0, 0], ["Sc", "1g", 0, 0.5, 0.5], ["Sc", "2i", 0.3324, 0.3327, 0], ["Sc", "2i", 0.3329, 0.8409, 0.4778], ["Sc", "2i", 0.3349, 0.7474, 0.7531], ["S", "2i", 0.0086, 0.7069, 0.8806], ["S", "2i", 0.0258, 0.1134, 0.6186], ["S", "2i", 0.3214, 0.4858, 0.6185], ["S", "2i", 0.3335, 0.0309, 0.8806], ["S", "2i", 0.343, 0.6171, 0.1213], ["S", "2i", 0.3467, 0.218, 0.3815]], "relaxed_in": "r²SCAN", "starting_structure": "a guess, made by putting other elements into another crystal's structure, and relaxing or resizing it with learned potentials"}, "ground_state": {"method": "r²SCAN", "program": "our DFT code", "energy_above_hull_meV_per_atom": 12, "magnetic_order": "none"}, "notes_on_the_results": {"notes": ["Charges from +1 to −1 were calculated, in a supercell of 60 atoms whose images lie 11.1 Å apart. There, at one mean-value k-point, away from Γ, VASP relaxed twelve defect structures with PBEsol, and then, with r²SCAN, the best at each charge that the defect held. A relaxation stops, often at its first step in the second functional, once it is predicted to gain under 4 meV more in the first or 8 meV in the second, and that gain is counted. One that runs out of steps may have up to 50 meV left. The size correction (after Kumagai and Oba) uses a static permittivity of 19 to 20 by axis. Of three sites it is on the one that is lowest at a charge of +1, by 0.16 and 0.16 eV in PBEsol. Its other charges were started only there, and on another site its levels may differ. Of the five sites that Sc has, only three were calculated.", "VASP then ran HSE06 on two of the defect's structures and on the perfect cell, with the atoms held. Those are the states that were stable in r²SCAN or might become so, with any other spin that lay lowest in PBEsol but that neither of the two could hold, and the hybrid hasn't tested any other charge. The valence-band top is the perfect cell's highest level, moved by r²SCAN's step from its k-point to the true top, and the gap of 2.2 eV is HSE06's by our DFT code.", "As the Fermi level rises through the gap, the defect's charge goes from +1 to 0. (+1/0) lies 2.01 eV above the valence-band top and 0.22 eV below the conduction-band bottom. No negative state was found to be stable in the gap (but no starting structure put a second electron into the first one's distortion).", "Counting from the valence-band top, the study from r²SCAN's energies, in the same gap, has (+1/0) at 1.95 eV. That study's energy at a charge of 0 isn't plain r²SCAN's, whose self-interaction tends to spread a carrier. The trapped electron's energy is taken from its orbital, as calculated in the same structure without that carrier. Not all of that study's levels are settled.", "At a charge of +1, it has 6 S at 2.52 to 2.63 Å, where Sc had 6 S at 2.54 to 2.64 Å. At a charge of 0, with one unpaired electron and 65% of the atoms' spin on one Zr and one Sc, it has 6 S at 2.56 to 2.62 Å, where Sc had 6 S at 2.54 to 2.64 Å.", "Where Zr has a partly filled d or f shell, its levels are less sure, since its structures and spins come from semilocal functionals, and a hybrid too can misplace such a shell. At a charge of −1 the extra electrons spread widely from each of the search's usual starting structures that settled in PBEsol, whose conduction band lies too low. So four distorted starting structures were relaxed again at a k-point where that band lies 0.07 eV higher. None gave a settled structure with those electrons localised in the gap. A DX centre isn't ruled out.", "The remaining notes are on the crystal's structure and ground state.", "The crystal lies 12 meV per atom above another structure of this formula, one from the Materials Project in space group Fddd."], "on_the_method": {"known_error": "Twenty donors' levels were 0.13 eV from measured ones on average, but the eight deeper than 0.1 eV were 0.3 off and the worst 1.2."}}, "run_times": {"this_property": ["Our DFT code, r²SCAN single point (20 atoms, 24 k-points): 12 s on 4 vCPUs (AMD EPYC).", "Our DFT code, HSE06 single point with band energies (20 atoms, 30 k-points, bands at 5 k-points): 3.9 min on 32 vCPUs (AMD EPYC).", "Our DFT code, r²SCAN single point with band energies (20 atoms, 60 k-points, bands at 4 k-points): 14 s on 16 vCPUs (AMD EPYC).", "Our DFT code, r²SCAN DFPT Γ-point phonons, permittivity and Born charges with their ground state (20 atoms, 40 k-points, further k-points of its own for the field's response): 1.8 min on 16 vCPUs (AMD EPYC).", "pydefect, finite-size charge corrections, 16 runs: 2 to 4 s each on 4 vCPUs, summing to 39 s.", "Its runs, timed or not, include those on the perfect crystal, and the semilocal search for the defect's structures."]}}